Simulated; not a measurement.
{"material": "amorphous Si₀.₇Al₀.₃N₁.₂₃ on GaN", "family": "amorphous insulators on GaN and silicon carbide", "design": {"channel": "GaN", "host": "Si", "guest": "Al", "share": 0.3, "nitrogen": 1}, "what": "one cell of amorphous Si₀.₇Al₀.₃N₁.₂₃", "formula": "Al18N74Si42", "method": "Quenched from the melt with the learned potential PET-MAD, which also gave the vibrations, and relaxed with its cell in r²SCAN (our DFT code). The gap with vibrations is from one snapshot, so its difference from the gap at rest is noisy. A gap is at Γ. It passes over one filled level for every 20 anions, and up to as many empty ones that are spread over fewer than ten atoms. The optical permittivity is from r²SCAN in VASP.", "check_against_measurements": {"summary": "Barriers for holes were compared with 18 photoemission values from three groups, mostly of simple oxides on GaN. A change of insulator within one group's values was 0.63 eV off, against 1.03 eV for predicting no change, but among the metal oxides alone it was hardly better than predicting no change. Barriers for electrons failed the same check (1.6 eV off, no better than no change), and oxynitrides, the interface's own dipole and the other properties are unchecked.", "properties": {"barrier for holes": {"bar": "missed, with an error in a change of 0.63 eV, where 0.5 was allowed and predicting no change gives 1.03", "least_change_taken_as_resolved": "0.65 eV"}}, "failed": {"barrier for electrons": "an error in a change of 1.63 eV, against a bar of 0.50 and 1.60 for predicting no change"}}, "known_limit": "Against 12 measured cases on GaN and SiC, ten of this method's conduction edges were within about 0.8 eV, as often high as low. MgO's was about 3 eV too low, and that of an oxide of Al and Ti 1.5 eV too high. So a change in the barrier for electrons between insulators was no better than predicting none.", "caveats": ["By our own rule, a cell is partly crystallised if its cations' strongest Bragg peak is over half a perfect crystal's. Glassy ones have 0.15 to 0.4 of it, and some lie between.", "The hybrid's gaps of these glasses can miss those of real films by about 2 eV either way. Silica's is 9.9 eV against a measured 8.9 (Afanas'ev and Stesmans, 2000), and MgO's barriers on GaN are 2.3 eV for holes and 0.1 for electrons, against a measured 1.2 and 2.8 (Supardan and colleagues, 2019)."], "quench_ps": 13.8, "partly_crystallised": false, "density_g_cm3": 2.712, "optical_permittivity_zz": 3.799, "gap_ev": {"r2scan": 3.006, "hse06": 3.865, "dielectric_dependent_pbe0": 4.727, "dielectric_dependent_pbe0_with_vibrations": 4.678}, "cations": {"Al": {"anions_around": 3.889, "median_bond_angstrom": 1.867}, "Si": {"anions_around": 3.976, "median_bond_angstrom": 1.744}}, "largest_force_left_ev_angstrom": 0.035, "structure_from_learned_potential": {"lattice_angstrom": [[11.829, 0.0, 0.0], [0.0, 11.829, 0.0], [0.0, 0.0, 11.829]], "sites_fractional": [["Si", 0.4129, 0.3115, 0.6396], ["Si", 0.9995, 0.901, 0.627], ["N", 0.842, 0.0354, 0.1936], ["N", 0.1048, 0.7704, 0.319], ["N", 0.0741, 0.0089, 0.5718], ["N", 0.242, 0.9548, 0.3769], ["Si", 0.0627, 0.4635, 0.4341], ["Si", 0.3044, 0.4999, 0.7631], ["Al", 0.8593, 0.4695, 0.7511], ["N", 0.8495, 0.1997, 0.0131], ["N", 0.4384, 0.8187, 0.6759], ["Al", 0.9219, 0.5364, 0.2141], ["N", 0.3314, 0.5621, 0.6288], ["Si", 0.382, 0.9427, 0.7191], ["N", 0.912, 0.6728, 0.1369], ["N", 0.0521, 0.7761, 0.5756], ["Si", 0.6042, 0.5507, 0.3291], ["N", 0.7482, 0.5923, 0.3212], ["Si", 0.1745, 0.8881, 0.262], ["N", 0.9111, 0.4166, 0.1203], ["N", 0.4941, 0.4037, 0.5613], ["N", 0.8683, 0.8994, 0.561], ["N", 0.863, 0.6566, 0.5161], ["Al", 0.226, 0.0895, 0.937], ["N", 0.6438, 0.7549, 0.1499], ["N", 0.6794, 0.8164, 0.5399], ["N", 0.2859, 0.6324, 0.2798], ["Si", 0.6144, 0.3744, 0.4852], ["Si", 0.9509, 0.452, 0.9833], ["N", 0.3484, 0.0466, 0.0319], ["N", 0.4094, 0.6488, 0.0764], ["Si", 0.999, 0.288, 0.6505], ["Al", 0.2157, 0.6658, 0.623], ["N", 0.0628, 0.2486, 0.7705], ["N", 0.1685, 0.689, 0.7709], ["Al", 0.114, 0.2581, 0.303], ["Si", 0.1238, 0.7376, 0.4553], ["Si", 0.4383, 0.5569, 0.9657], ["Si", 0.5495, 0.1539, 0.7994], ["N", 0.3697, 0.3715, 0.7591], ["N", 0.4674, 0.8711, 0.0116], ["N", 0.8615, 0.3382, 0.6748], ["Si", 0.0021, 0.0985, 0.4858], ["Al", 0.5353, 0.9749, 0.3579], ["N", 0.6944, 0.2595, 0.495], ["Si", 0.0295, 0.6872, 0.0475], ["Al", 0.8388, 0.3166, 0.5203], ["Al", 0.7932, 0.1675, 0.7032], ["N", 0.018, 0.2044, 0.1973], ["Si", 0.5595, 0.6488, 0.0981], ["N", 0.5278, 0.2687, 0.1454], ["Si", 0.9543, 0.2812, 0.0927], ["Si", 0.666, 0.5614, 0.644], ["Al", 0.5992, 0.8941, 0.0916], ["N", 0.0923, 0.3671, 0.5709], ["Al", 0.4421, 0.6835, 0.7434], ["N", 0.5654, 0.5287, 0.1888], ["N", 0.0755, 0.8139, 0.9857], ["N", 0.2858, 0.8415, 0.1733], ["Si", 0.4543, 0.5427, 0.5513], ["N", 0.4828, 0.2203, 0.9142], ["N", 0.9092, 0.4331, 0.4389], ["N", 0.9435, 0.0404, 0.3703], ["Si", 0.8146, 0.5415, 0.4419], ["N", 0.0096, 0.8852, 0.7697], ["Si", 0.8176, 0.9747, 0.3264], ["Si", 0.7338, 0.9483, 0.5616], ["Al", 0.7862, 0.7259, 0.2203], ["Al", 0.5346, 0.7778, 0.5536], ["N", 0.4943, 0.9861, 0.2065], ["N", 0.0372, 0.3269, 0.9748], ["Si", 0.1888, 0.2921, 0.4959], ["Si", 0.3298, 0.8867, 0.4704], ["N", 0.687, 0.209, 0.8155], ["N", 0.2837, 0.9331, 0.8329], ["N", 0.1738, 0.376, 0.3761], ["N", 0.8168, 0.8292, 0.3369], ["N", 0.8394, 0.4159, 0.8977], ["Si", 0.7545, 0.2859, 0.9233], ["Si", 0.5285, 0.3224, 0.0068], ["N", 0.0109, 0.579, 0.9443], ["N", 0.9742, 0.5696, 0.7141], ["N", 0.9262, 0.1907, 0.5581], ["N", 0.581, 0.5968, 0.9654], ["Si", 0.5585, 0.3869, 0.2145], ["Si", 0.9796, 0.0662, 0.233], ["Al", 0.199, 0.0443, 0.4965], ["Si", 0.3852, 0.9313, 0.1205], ["N", 0.1537, 0.6479, 0.1174], ["N", 0.592, 0.4027, 0.3482], ["N", 0.701, 0.4898, 0.5247], ["Si", 0.0815, 0.5816, 0.8138], ["Si", 0.6473, 0.1249, 0.4922], ["N", 0.3171, 0.2411, 0.5485], ["N", 0.1286, 0.1677, 0.4305], ["Al", 0.9815, 0.1781, 0.8841], ["N", 0.3778, 0.593, 0.8441], ["Si", 0.1397, 0.6333, 0.2605], ["N", 0.0767, 0.9686, 0.1798], ["N", 0.5433, 0.6291, 0.6353], ["Si", 0.1368, 0.3273, 0.8626], ["Si", 0.0333, 0.9408, 0.0388], ["N", 0.2446, 0.2423, 0.9098], ["N", 0.889, 0.9536, 0.991], ["N", 0.2674, 0.7561, 0.4982], ["N", 0.6938, 0.069, 0.6201], ["Si", 0.4078, 0.9631, 0.9207], ["N", 0.6982, 0.0134, 0.405], ["Si", 0.8121, 0.7877, 0.4772], ["N", 0.6575, 0.037, 0.0514], ["Si", 0.7999, 0.0538, 0.0555], ["Al", 0.5306, 0.1109, 0.1115], ["N", 0.4852, 0.1903, 0.6687], ["N", 0.4584, 0.8438, 0.4213], ["Si", 0.2922, 0.6915, 0.1451], ["Si", 0.4152, 0.1264, 0.5561], ["N", 0.8887, 0.0906, 0.7943], ["N", 0.103, 0.5946, 0.5097], ["N", 0.4802, 0.0188, 0.8053], ["N", 0.0735, 0.0521, 0.9455], ["N", 0.6574, 0.371, 0.9866], ["N", 0.5082, 0.1015, 0.4519], ["N", 0.4162, 0.4124, 0.9845], ["N", 0.496, 0.6042, 0.4223], ["N", 0.043, 0.541, 0.3063], ["Si", 0.9427, 0.9781, 0.8535], ["Al", 0.3779, 0.697, 0.3797], ["N", 0.7241, 0.544, 0.7637], ["Si", 0.9872, 0.6433, 0.5933], ["Al", 0.1425, 0.8281, 0.8401], ["Al", 0.6921, 0.505, 0.912], ["N", 0.1731, 0.4636, 0.8179], ["Si", 0.3679, 0.3074, 0.8897], ["N", 0.3357, 0.0, 0.5809]]}, "structure_after_r2scan": {"lattice_angstrom": [[11.751, -0.274, 0.067], [-0.274, 11.797, -0.016], [0.067, -0.016, 11.939]], "sites_fractional": [["Si", 0.4108, 0.3103, 0.6414], ["Si", 0.003, 0.9052, 0.6274], ["N", 0.8463, 0.0332, 0.1929], ["N", 0.1047, 0.7694, 0.3208], ["N", 0.0791, 0.0159, 0.5717], ["N", 0.2456, 0.9568, 0.3775], ["Si", 0.0621, 0.4656, 0.4359], ["Si", 0.3039, 0.5005, 0.763], ["Al", 0.8536, 0.4615, 0.7489], ["N", 0.8521, 0.1971, 0.0123], ["N", 0.4402, 0.8187, 0.6711], ["Al", 0.9159, 0.5365, 0.2155], ["N", 0.3337, 0.5648, 0.6301], ["Si", 0.3817, 0.9383, 0.7171], ["N", 0.9125, 0.6719, 0.137], ["N", 0.0521, 0.7804, 0.5753], ["Si", 0.6041, 0.55, 0.332], ["N", 0.7533, 0.5876, 0.32], ["Si", 0.1764, 0.8888, 0.2621], ["N", 0.9099, 0.4159, 0.1204], ["N", 0.4937, 0.4043, 0.5628], ["N", 0.8721, 0.9043, 0.561], ["N", 0.8613, 0.6592, 0.5185], ["Al", 0.219, 0.0985, 0.9464], ["N", 0.6452, 0.7586, 0.1516], ["N", 0.6816, 0.8184, 0.5387], ["N", 0.2851, 0.6341, 0.2778], ["Si", 0.6133, 0.373, 0.4846], ["Si", 0.9498, 0.4523, 0.9836], ["N", 0.3325, 0.0402, 0.0273], ["N", 0.4128, 0.6492, 0.0759], ["Si", 0.9994, 0.2836, 0.6513], ["Al", 0.2168, 0.6636, 0.6197], ["N", 0.0578, 0.2482, 0.7728], ["N", 0.169, 0.6892, 0.7656], ["Al", 0.116, 0.266, 0.3013], ["Si", 0.123, 0.7402, 0.4565], ["Si", 0.4424, 0.5589, 0.9644], ["Si", 0.5446, 0.1548, 0.8004], ["N", 0.3659, 0.3725, 0.7579], ["N", 0.464, 0.8789, 0.0107], ["N", 0.8596, 0.3276, 0.6764], ["Si", 0.0061, 0.0985, 0.4834], ["Al", 0.5351, 0.9755, 0.3571], ["N", 0.6945, 0.2615, 0.4892], ["Si", 0.0315, 0.6871, 0.0469], ["Al", 0.8412, 0.3106, 0.522], ["Al", 0.7916, 0.1636, 0.7099], ["N", 0.0228, 0.2075, 0.1949], ["Si", 0.5624, 0.6468, 0.1013], ["N", 0.5233, 0.2667, 0.1467], ["Si", 0.9569, 0.2829, 0.0932], ["Si", 0.6653, 0.5605, 0.6437], ["Al", 0.5959, 0.8937, 0.0906], ["N", 0.0949, 0.3656, 0.572], ["Al", 0.4396, 0.6825, 0.7358], ["N", 0.5645, 0.5287, 0.1931], ["N", 0.0767, 0.8144, 0.9839], ["N", 0.2866, 0.8426, 0.1746], ["Si", 0.4569, 0.5427, 0.551], ["N", 0.4761, 0.2234, 0.9092], ["N", 0.9091, 0.434, 0.4474], ["N", 0.9471, 0.041, 0.3677], ["Si", 0.8163, 0.541, 0.4432], ["N", 0.0098, 0.8852, 0.7687], ["Si", 0.8188, 0.9747, 0.3257], ["Si", 0.7381, 0.9508, 0.5616], ["Al", 0.7891, 0.7278, 0.2201], ["Al", 0.535, 0.7809, 0.551], ["N", 0.4931, 0.9896, 0.2078], ["N", 0.0371, 0.3317, 0.9759], ["Si", 0.1901, 0.2944, 0.4946], ["Si", 0.3312, 0.8882, 0.469], ["N", 0.6852, 0.2054, 0.8201], ["N", 0.2822, 0.9221, 0.8268], ["N", 0.1759, 0.3836, 0.3786], ["N", 0.8182, 0.8292, 0.3386], ["N", 0.8391, 0.4134, 0.8969], ["Si", 0.7527, 0.2828, 0.927], ["Si", 0.5239, 0.3195, 0.0075], ["N", 0.0115, 0.5804, 0.943], ["N", 0.9692, 0.568, 0.7142], ["N", 0.9289, 0.1877, 0.5551], ["N", 0.588, 0.5943, 0.9705], ["Si", 0.5553, 0.3866, 0.2165], ["Si", 0.9854, 0.0664, 0.2316], ["Al", 0.2051, 0.0512, 0.4934], ["Si", 0.3826, 0.9383, 0.1175], ["N", 0.1531, 0.6495, 0.1177], ["N", 0.5862, 0.4012, 0.3497], ["N", 0.6989, 0.4914, 0.5236], ["Si", 0.0794, 0.581, 0.8111], ["Si", 0.6497, 0.1244, 0.4902], ["N", 0.3159, 0.2376, 0.5484], ["N", 0.1326, 0.1703, 0.4238], ["Al", 0.9747, 0.1766, 0.887], ["N", 0.3832, 0.5929, 0.8434], ["Si", 0.1378, 0.6341, 0.2599], ["N", 0.0798, 0.9685, 0.1783], ["N", 0.5477, 0.6324, 0.6328], ["Si", 0.1338, 0.3294, 0.863], ["Si", 0.0331, 0.9382, 0.0385], ["N", 0.2392, 0.2476, 0.912], ["N", 0.8877, 0.9473, 0.9925], ["N", 0.2678, 0.7552, 0.4958], ["N", 0.6947, 0.0703, 0.6167], ["Si", 0.3976, 0.9623, 0.9186], ["N", 0.699, 0.0154, 0.4013], ["Si", 0.8141, 0.7897, 0.4783], ["N", 0.6623, 0.0375, 0.0552], ["Si", 0.8052, 0.0497, 0.0563], ["Al", 0.5549, 0.1137, 0.1313], ["N", 0.4835, 0.1922, 0.6699], ["N", 0.46, 0.844, 0.4202], ["Si", 0.2947, 0.693, 0.1448], ["Si", 0.4173, 0.1257, 0.5567], ["N", 0.8835, 0.083, 0.7973], ["N", 0.0995, 0.5969, 0.5116], ["N", 0.4766, 0.0186, 0.8047], ["N", 0.0686, 0.0522, 0.9436], ["N", 0.6573, 0.3662, 0.9908], ["N", 0.5094, 0.1007, 0.4522], ["N", 0.4183, 0.413, 0.9835], ["N", 0.4944, 0.6035, 0.4212], ["N", 0.0387, 0.5386, 0.3072], ["Si", 0.9434, 0.9748, 0.8544], ["Al", 0.3781, 0.6964, 0.3798], ["N", 0.7167, 0.5306, 0.7623], ["Si", 0.9849, 0.6455, 0.5958], ["Al", 0.1419, 0.827, 0.8362], ["Al", 0.6923, 0.5001, 0.9127], ["N", 0.1699, 0.4655, 0.8157], ["Si", 0.3662, 0.3107, 0.8878], ["N", 0.3371, 0.9963, 0.5804]]}, "run_times": ["r²SCAN and HSE06 on the channel's crystal in our DFT code (4 atoms): 11 s on 16 vCPUs (Intel Xeon).", "melt, quench and vibrations of the glass with PET-MAD, 6 runs (134 atoms): 1,958 to 2,978 s each on 4 vCPUs (AMD EPYC, Intel Xeon).", "r²SCAN relaxation of the glass in our DFT code, 6 runs (134 atoms): 81 to 222 s each on 16 vCPUs (AMD EPYC, Intel Xeon).", "levels of the glass in our DFT code, once with HSE06 and twice with dielectric-dependent PBE0, 6 runs (134 atoms): 205 to 304 s each on 16 vCPUs (AMD EPYC).", "melt and quench of the insulator on the channel with PET-MAD, 10 runs (317 atoms): 1,089 to 10,343 s each on 16 vCPUs (AMD EPYC, Intel Xeon).", "r²SCAN relaxation of the stack in our DFT code, 10 runs (407 atoms): 292 to 1,102 s each on 16 vCPUs (AMD EPYC, Intel Xeon)."]}